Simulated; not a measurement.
{"formula": "C24H27N3O8SZn", "space_group": "P1", "property": "Bader charges", "method": {"name": "r²SCAN+rVV10, with Bader's analysis of the density", "program": "our DFT code", "known_error": "In our tests on over 100 crystals, our DFT code's and VASP's mean charges of an element differed by 0.01 e in the median, and by about 0.3 e at most, in perchlorates, where our DFT code's match a calculation with all the electrons."}, "notes": ["Sites are numbered by element in the order of the structure's list, and are given only where an element's atoms differ by 0.05 e or more.", "A Bader charge is not an oxidation state: in a salt it's usually smaller, and in an alloy it also counts how the atoms share the space.", "Our own script averages the atoms' charges, and gives any maximum of the density on a bond between two like atoms of a non-metal or metalloid to those atoms.", "The remaining notes are on the crystal's structure and ground state.", "The gap in r²SCAN+rVV10 is typically 20 to 30% too narrow, by our tests."], "values": {"mean_charges_e": {"N": -1.38, "H": 0.17, "Zn": 1.37, "C": 0.22, "O": -1.31, "S": 3.22}, "charges_of_unlike_sites_e": {"N1": -1.33, "N2": -1.33, "N3": -1.47, "H1": 0.65, "H2": 0.06, "H3": 0.06, "H4": 0.1, "H5": 0.64, "H6": 0.11, "H7": 0.01, "H8": 0.09, "H9": 0.1, "H10": 0.09, "H11": 0.11, "H12": 0.09, "H13": 0.05, "H14": 0.02, "H15": 0.03, "H16": 0.05, "H17": 0.64, "H18": 0.65, "H19": 0.04, "H20": 0.5, "H21": 0.08, "H22": 0.1, "H23": 0.08, "H24": 0.05, "H25": 0.08, "H26": 0.07, "H27": 0.09, "C1": 0.0, "C2": -0.02, "C3": -0.03, "C4": 0.52, "C5": 0.52, "C6": 1.7, "C7": -0.04, "C8": -0.04, "C9": 0.36, "C10": 0.02, "C11": -0.03, "C12": -0.04, "C13": -0.01, "C14": -0.02, "C15": -0.21, "C16": 1.72, "C17": -0.04, "C18": -0.03, "C19": -0.03, "C20": 0.53, "C21": 0.55, "C22": -0.01, "C23": -0.01, "C24": 0.0, "O1": -1.27, "O2": -1.28, "O3": -1.28, "O4": -1.3, "O5": -1.39, "O6": -1.27, "O7": -1.27, "O8": -1.39}, "mean_basin_volumes_Å3": {"N": 13.3, "H": 5.4, "Zn": 9.4, "C": 9.9, "O": 17.0, "S": 5.6}}, "structure": {"cell": {"a": 5.695, "b": 9.082, "c": 11.411, "alpha": 82.53, "beta": 85.12, "gamma": 89.68}, "sites": [["N", "1a", -0.0046, -0.0044, 0.0053], ["N", "1a", 0.0595, 0.7015, 0.3264], ["N", "1a", 0.5926, 0.6242, 0.9291], ["H", "1a", 0.0057, 0.1198, 0.2435], ["H", "1a", 0.1849, 1.0017, 0.6446], ["H", "1a", 0.2072, 0.3679, 0.0825], ["H", "1a", 0.2632, 0.3972, 0.6757], ["H", "1a", 0.2752, 0.083, 0.2228], ["H", "1a", 0.2564, 0.551, 0.9068], ["H", "1a", 0.4283, 0.2398, 0.5185], ["H", "1a", 0.3074, 0.2642, 0.8304], ["H", "1a", 0.3134, 0.098, 0.0181], ["H", "1a", 0.2707, 0.7804, 0.7823], ["H", "1a", 0.3731, 0.7865, 0.3685], ["H", "1a", 0.412, 0.5978, 0.5437], ["H", "1a", 0.3171, 0.1326, 0.4185], ["H", "1a", 0.4649, 0.3398, -0.009], ["H", "1a", 0.4271, 0.4337, 0.2367], ["H", "1a", 0.6205, 0.1811, 0.4029], ["H", "1a", 0.572, 0.8251, 0.1708], ["H", "1a", 0.6332, 0.9836, 0.203], ["H", "1a", 0.6742, 0.495, 0.1394], ["H", "1a", 0.7235, 0.6367, 0.983], ["H", "1a", 0.6433, 0.0644, 0.7832], ["H", "1a", 0.6748, 0.908, 0.9751], ["H", "1a", 0.8753, 0.9858, 0.4653], ["H", "1a", 0.7949, 0.2558, 0.6326], ["H", "1a", 0.7512, 0.5992, 0.2985], ["H", "1a", 0.7625, 0.4034, 0.4679], ["H", "1a", 0.9658, 0.7651, 0.6055], ["Zn", "1a", 0.025, 0.8597, 0.1737], ["C", "1a", 0.0896, 0.4831, 0.5228], ["C", "1a", 0.1098, 0.379, 0.6292], ["C", "1a", 0.163, 0.1869, 0.8578], ["C", "1a", 0.1674, 0.0938, 0.9633], ["C", "1a", 0.2417, 0.6996, 0.3937], ["C", "1a", 0.2311, 0.6737, 0.0516], ["C", "1a", 0.2634, 0.5934, 0.4908], ["C", "1a", 0.3562, 0.95, 0.6359], ["C", "1a", 0.3624, 0.5647, 0.9798], ["C", "1a", 0.3836, 0.4116, 0.0525], ["C", "1a", 0.4046, 0.8258, 0.7141], ["C", "1a", 0.471, 0.1485, 0.4667], ["C", "1a", 0.5246, 0.0108, 0.5466], ["C", "1a", 0.5353, 0.4108, 0.1567], ["C", "1a", 0.6263, 0.7609, 0.7026], ["C", "1a", 0.6563, 0.2631, 0.1867], ["C", "1a", 0.7434, 0.9418, 0.5353], ["C", "1a", 0.7949, 0.8173, 0.6131], ["C", "1a", 0.7948, 0.0763, 0.8327], ["C", "1a", 0.8122, 0.988, 0.94], ["C", "1a", 0.8948, 0.595, 0.3551], ["C", "1a", 0.9023, 0.4855, 0.4507], ["C", "1a", 0.9529, 0.273, 0.6762], ["C", "1a", 0.9724, 0.1798, 0.7885], ["O", "1a", 0.0108, 0.6631, 0.0698], ["O", "1a", 0.1228, 0.0355, 0.253], ["O", "1a", 0.3455, 0.7719, 0.0933], ["O", "1a", 0.5472, 0.1463, 0.171], ["O", "1a", 0.5684, 0.4782, 0.76], ["O", "1a", 0.6726, 0.8747, 0.2191], ["O", "1a", 0.8548, 0.2642, 0.226], ["O", "1a", 0.9483, 0.5938, 0.796], ["S", "1a", 0.6953, 0.5994, 0.7968]], "relaxed_in": "r²SCAN+rVV10", "starting_structure": "a measured one from the Crystallography Open Database"}, "ground_state": {"method": "r²SCAN+rVV10", "program": "our DFT code", "energy_above_hull_meV_per_atom": 188, "magnetic_order": "none"}, "notes_on_the_results": {"notes": ["The remaining notes are on the crystal's structure and ground state.", "Its volume ends 6% smaller than in the measured structure from which it began. The calculation leaves out thermal and zero-point expansion."]}, "run_times": {"this_property": ["Our DFT code, r²SCAN+rVV10 single point with Bader charges (64 atoms, 72 k-points): 76 s on 16 vCPUs (AMD EPYC)."]}}